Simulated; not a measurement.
{"formula": "B4C", "space_group": "Cm", "property": "quasiparticle band gap", "method": {"name": "G₀W₀ from r²SCAN, without phonons or spin–orbit coupling", "program": "dft", "known_error": "In our tests on 44 semiconductors without heavy atoms, none an oxide, G₀W₀ from r²SCAN missed the measured band gap by 0.15 eV on average, and was more often too wide."}, "notes": ["The DFT code gives the quasiparticle levels, and our own scripts extrapolate them in plane waves and k-points and interpolate them onto a denser mesh of k-points.", "Coordinates of k are in the reciprocal axes of the conventional cell."], "structure": {"cell": {"a": 8.753, "b": 5.594, "c": 5.045, "beta": 118.8}, "sites": [["B", "2a", 0, 0, 0], ["B", "2a", 0.1852, 0, 0.6568], ["B", "2a", 0.3834, 0, 0.6312], ["B", "2a", 0.6939, 0, 0.8083], ["B", "4b", 0.0249, 0.1625, 0.324], ["B", "4b", 0.1327, 0.2568, 0.1185], ["B", "4b", 0.2509, 0.2543, 0.5141], ["B", "4b", 0.3566, 0.161, 0.304], ["C", "2a", 0.1965, 0, 0.9944], ["C", "2a", 0.5729, 0, 0.9232], ["C", "2a", 0.8177, 0, 0.701]], "relaxed_in": "r²SCAN", "starting_structure": "a calculated one from the Alexandria database"}, "values": {"band_gap_eV": 4.04, "gap_type": "indirect", "valence_top_at": "zone-boundary point k = (1, 0, 0)", "conduction_bottom_at": "zone-boundary point k = (0, 0, 0.5)", "least_direct_gap_eV": 4.39, "least_direct_gap_at": "zone-boundary point k = (1, 0, 0)", "numerical_error_eV": 0.05, "quasiparticle_weight_at_valence_top": 0.81, "quasiparticle_weight_at_conduction_bottom": 0.82, "gap_between_the_same_states_in_r²SCAN_eV": 3.22, "gap_between_the_same_states_with_bare_exchange_eV": 9.5}, "measured": ["Measured on B4C (icosahedral, R-3m): band gap 2.0 eV.", "Measured on B4C (rhombohedral, R-3m): band gap 2.1 eV (298 K, listed as direct).", "Measured on B4C (R-3m): band gap 2.09 eV (boron carbide, exact stoichiometry not stated; later revised value)."], "ground_state": {"method": "r²SCAN", "program": "dft", "energy_above_hull_meV_per_atom": 0, "band_gap_eV": 3.22, "magnetic_order": "none"}, "notes_on_the_results": {"notes": ["On 64 k-points, with the screening and the empty bands cut off at 100 eV, G₀W₀'s gap is an unconverged 3.90 eV. Extrapolating the mesh, from 32 and 64 points, changes that by 0.00 eV. Extrapolating the basis, by runs with harder PAW files and cutoffs of up to 400 eV on a coarser mesh, and by a remainder that is fitted to higher cutoffs in small cells, changes it by +0.14 eV. The numerical error is about ±0.05 eV, mostly from the basis."]}, "run_times": {"this_property": ["G₀W₀@r²SCAN quasiparticle energies with their ground state, 5 runs (15 atoms): from 8 s (4 k-points, 270 bands, 100 eV screening cutoff) to 7.3 min (4×4×4 k-mesh, 270 bands, 100 eV screening cutoff) on 4 vCPUs, summing to 12 min.", "G₀W₀@r²SCAN quasiparticle energies with their ground state (15 atoms, 4 k-points, 1,990 bands, 400 eV screening cutoff): 3.7 min on 16 vCPUs (AMD EPYC).", "Together these used 1.8 vCPU-hours."]}}